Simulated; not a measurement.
{"formula": "La5Bi4Sb", "space_group": "I4/m", "property": "relaxed structure and formation energy", "method": {"name": "r²SCAN+rVV10", "program": "dft"}, "notes": ["A learned potential took the relaxation's first steps, and DFT finished it. No distortion of lower symmetry was looked for, except any that an order of spins or orbitals brings, so the crystal may be unstable against one.", "The hull is built from a list of measured and predicted phases of these elements, in the same method. Most of those were relaxed by a learned potential and then loosely by DFT, which in a few left the potential's cell as it was.", "Without spin–orbit coupling, which lowers free atoms of Tl, Pb, Bi and Po, the cohesive energy is too high.", "The states at the Fermi level are averaged over about 0.1 eV.", "A label such as La1 counts that element's sites, in the structure's order.", "The formation energy is relative to double hcp La, rhombohedral Bi and rhombohedral Sb.", "Our list of phases has no other structure of this formula, so none was compared."], "structure": {"cell": {"a": 10.445, "c": 6.606}, "sites": [["La", "2a", 0, 0, 0], ["La", "8h", 0.2026, 0.4008, 0], ["Bi", "8h", 0.0992, 0.6998, 0], ["Sb", "2b", 0, 0, 0.5]], "relaxed_in": "r²SCAN+rVV10", "before_relaxation": {"source": "a calculated one from the Alexandria database", "space_group": "I4/m", "cell": {"a": 10.487, "c": 6.632}, "sites": [["La", "2a", 0, 0, 0], ["La", "8h", 0.2032, 0.4009, 0], ["Bi", "8h", 0.099, 0.6997, 0], ["Sb", "2b", 0, 0, 0.5]]}}, "values": {"formation_energy_eV_per_atom": -1.347, "energy_above_hull_meV_per_atom": 1, "cohesive_energy_eV_per_atom": 4.76, "band_gap_eV": 0.0, "states_at_fermi_level_per_eV_per_atom": 0.07, "unenhanced_sommerfeld_coefficient_mJ_per_K2_per_mol_of_atoms": 0.17, "density_g_per_cm3": 7.61, "volume_Å3_per_atom": 36.04, "magnetic_order": "none", "formation_energy_with_spin_orbit_eV_per_atom": -1.343, "band_gap_with_spin_orbit_eV": 0.0, "states_at_fermi_level_with_spin_orbit_per_eV_per_atom": 0.15, "dimensions_of_bonding": 3, "is_polar": false, "nearest_neighbours_Å": {"La–Sb": 3.27, "La–Bi": 3.3}, "neighbours": {"La1": "4 Bi at 3.30 Å and 2 Sb at 3.30 Å", "La2": "1 Sb at 3.27 Å and 5 Bi (3 at 3.30, 1 at 3.31 and 1 at 3.32 Å)", "Bi": "6 La (4 at 3.30, 1 at 3.31 and 1 at 3.32 Å) [octahedron]", "Sb": "6 La (4 at 3.27 and 2 at 3.30 Å) [octahedron]"}, "lowest_mixture_of_other_formulas": [{"formula": "LaBi", "space_group": "Fm-3m", "share_of_atoms": 0.8, "formation_energy_eV_per_atom": -1.305, "structure_is_from": "the Materials Project"}, {"formula": "LaSb", "space_group": "Fm-3m", "share_of_atoms": 0.2, "formation_energy_eV_per_atom": -1.52, "structure_is_from": "the Materials Project"}], "energy_above_that_mixture_meV_per_atom": 1}, "notes_on_the_results": {"notes": ["The values with spin–orbit coupling rest on a further run, with no atom moved. All the others leave it out. The coupling's change in the states at the Fermi level is only rough, above all near a band's edge, since its tetrahedra aren't corrected for the bands' curvature.", "The relaxed crystal is itself among the listed phases, one from Alexandria.", "No lower state came from starting with parallel spins.", "It has no gap, as the valence and conduction bands overlap, by at least 0.24 eV.", "With spin–orbit coupling it has no gap, as the valence and conduction bands overlap by at least 0.53 eV. Without it there is none, as they overlap by at least 0.24 eV. The two overlaps come from different k-points, so a change in them needn't all be the coupling's."], "on_the_method": {"known_error": "On compounds with a large volume per atom in our tests, it missed measured formation enthalpies by 0.06 eV per atom and volumes by 1.7% on average. Its competing phases and elements may have used any of our builds. Put on one zero, their energies agreed within 0.13 meV per atom in nine of ten, but about one magnetic run in fifty ended in another state."}}, "run_times": {"relaxation_and_ground_state": ["The learned potential PET-MAD, first guess at the structure, which DFT may not use (10 atoms): 13 s on 4 vCPUs (AMD EPYC).", "r²SCAN+rVV10 single point, 2 runs (10 atoms): 11 s (96 k-points, light settings) and 15 s (32 k-points, spin-polarised) on 4 vCPUs (AMD EPYC).", "r²SCAN+rVV10 single point, 2 runs (10 atoms, 96 k-points, spin-polarised, light settings): 7 to 8 s each on 16 vCPUs (AMD EPYC).", "r²SCAN+rVV10 relaxation, 2 runs (10 atoms): 11 s (108 k-points, 5 steps) and 13 s (256 k-points, 2 steps) on 16 vCPUs (AMD EPYC).", "r²SCAN+rVV10 single point with band energies, 2 runs (10 atoms, 160 k-points): 8 s (bands at 12 k-points) and 16 s (bands at 107 k-points) on 16 vCPUs (AMD EPYC).", "r²SCAN+rVV10 single point with density of states (10 atoms, 81 k-points, 648-point k-mesh for the density of states): 11 s on 16 vCPUs (AMD EPYC).", "r²SCAN+rVV10+SOC single point with density of states (10 atoms, 81 k-points, 648-point k-mesh for the density of states): 37 s on 16 vCPUs (AMD EPYC).", "r²SCAN+rVV10+SOC single point with band energies (10 atoms, 81 k-points, bands at 9 k-points): 15 s on 16 vCPUs (AMD EPYC).", "Together these used 36 vCPU-minutes."]}}